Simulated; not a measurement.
{"layers_of": "RuCp", "formula": "RuC5H5", "series": "Only the coverage changes.", "abbreviations": {"Cp": "cyclopentadienyl, C5H5"}, "face": "Ru(10-11)", "about": "Part of a network of reactions for the thermal atomic layer deposition of Ru on itself. The slab was cut from the crystal at rev-vdW-DF2's lattice (a = 2.711, c = 4.276 Å), and is 6.5 Å thick, with its lowest 50% of atoms held. In rev-vdW-DF2 its surface energy is 10% above that of the lowest face that was tried, (0001). In rev-vdW-DF2's tests of this slab with Cl, CO and an adatom, a finer k-mesh than the energies' moved an energy of adsorption by up to 0.02 eV (1.0%), a wider cell (where the site was the same) by 0.008 eV (0.4%), and more held layers by 0.09 eV (4.8%), where the percentages are of those energies' mean size.", "method": "Plane-wave PAW DFT in our DFT code. rev-vdW-DF2 made the structures and vibrations, from starts that learned potentials proposed, and r²SCAN+rVV10, optB88-vdW and RPBE are single points on those structures. optB88-vdW is close kin to rev-vdW-DF2, so their agreement shows little. RPBE has no dispersion, so it binds large fragments too weakly, to the slab and to each other. A star marks what is adsorbed. Energies are electronic, with no zero-point energy unless they say so. PET-MAD ran with D3 dispersion. The slab is Ru96, with its lowest 48 atoms held, in a cell of 1.59 nm² by 27.5 Å, with a dipole correction. Its k-mesh is 2×2 shifted for structures and 2×2 shifted for energies, which are extrapolated from a Gaussian smearing of 0.2 eV. Each energy had a search for lower electronic states. rev-vdW-DF2's also tested for a magnet, and the other methods have spin only where it found one. Each layer is the lowest that was found with every copy whole and touching the slab, and with no atom of the slab over about 1.8 Å from its site. It has to repeat with the cell, so an order that doesn't fit is missed. Copies may not come within bonding distance, of about 1.25 single bonds, except by metal, Si or B atoms, or as bare P. Nothing here tests a layer against breaking up, or against a compound of the film. The cell holds only a few copies, and some counts can't pack evenly in it. So where the binding jumps, and by how much, depends on the cell as well as on the ligand. ", "known_errors": ["Against 9 binding energies of H, O and small molecules on Ru, Rh and Ir, derived from measurements, the mean absolute error was 0.33 eV (29% of the mean size) in rev-vdW-DF2, 0.49 (43%) in r²SCAN+rVV10, 0.33 (29%) in optB88-vdW and 0.29 (25%) in RPBE. In rev-vdW-DF2, all of them were too strong. RPBE's error is mostly that of NH₃ and two alkanes, which it binds too weakly or not at all. In rev-vdW-DF2, 7 differences between them of over 0.2 eV (0.61 on average) were 25% off, and 100% had the right sign. So rev-vdW-DF2 missed our pass mark (0.2 eV and 25%, with differences under 50% off and 85% right in sign). Trends between faces are barely tested. No measured case had a halogen, a precursor or a large ligand, or was on Mo or a compound.", "Against the 7 densest layers seen in vacuum on Ru and Rh, the mean absolute error was 0.10 of a layer (17% of the mean size) in rev-vdW-DF2, 0.14 (23%) in r²SCAN+rVV10, 0.10 (17%) in optB88-vdW and 0.08 (14%) in RPBE. Ours end where one more molecule binds by under 30 kT, partly at assumed temperatures, and Cl's and Br's were 56% and 31% too dense in rev-vdW-DF2, though slow sticking may limit the measured ones. Against 2 measured falls of binding with coverage on Ru, the mean absolute error was 0.18 eV (41% of the mean size) in rev-vdW-DF2, 0.15 (34%) in r²SCAN+rVV10, 0.18 (40%) in optB88-vdW and 0.07 (16%) in RPBE. So rev-vdW-DF2 met our pass mark (20% in the layers, and 0.2 eV and 50% in the falls). No measured case was of a large ligand, or on Mo or a compound.", "For 42 random fragments and faces, a search twice as long from another seed differed by 0.010 eV a copy on average over 216 counts (4% of their mean change with coverage), and 0.24 at worst, where no atom of the slab had moved by over 0.8 Å. Where one had, it was 0.037 eV a copy on average over 69 counts (11% of their mean change with coverage), and 0.23 at worst.", "In 54 random cases with no spin in the narrower cells, VASP's r²SCAN+rVV10 gave the changes in a copy's mean energy with coverage within 0.011 eV of this program's on average (2.4% of their mean size), and 0.05 eV at worst."], "search": "At each count the learned potential PET-MAD began 64 to 96 relaxations, of ordered and random arrangements and of changes to the lowest. Another learned potential also ranked the lowest, with short anneals. DFT relaxed up to 4 of each count, and a lower one may exist.", "reaction": "Ru(solid) + 5 CH4(g) → Ru(Cp)* + 7.5 H2(g)", "how_to_read": "A further copy's energy is the mean for those added since the row before. Structures have z from the clean slab's highest atom, and leave out H. Distances between copies leave out H.", "clean_face_in_rev-vdW-DF2": {"sides_Å": [[12.7, 0.0], [-2.29, 12.49]], "repeats_of_its_smallest_cell": 12, "work_function_eV": 5.2, "highest_atoms_Å": "Ru 9.62 9.63 -2.27; Ru 3.27 9.63 -2.27; Ru 7.88 7.54 -2.27; Ru 1.53 7.54 -2.27; Ru 6.15 5.46 -2.27; Ru 10.76 3.38 -2.27; Ru -0.20 5.46 -2.27; Ru 4.41 3.38 -2.27; Ru 9.03 1.30 -2.27; Ru 2.68 1.30 -2.27; Ru 5.00 11.71 -2.27; Ru -1.34 11.71 -2.27; Ru 10.48 7.14 -1.95; Ru 4.13 7.14 -1.95; Ru 8.74 5.06 -1.95; Ru 2.39 5.06 -1.95; Ru 7.01 2.98 -1.95; Ru 11.62 0.90 -1.95; Ru 0.66 2.98 -1.95; Ru 5.27 0.90 -1.95; Ru 7.60 11.31 -1.95; Ru 1.25 11.31 -1.95; Ru 5.87 9.23 -1.95; Ru -0.48 9.23 -1.95; Ru 7.91 9.29 -0.28; Ru 1.56 9.29 -0.28; Ru 6.17 7.21 -0.28; Ru -0.18 7.21 -0.28; Ru 4.44 5.12 -0.28; Ru 9.05 3.04 -0.28; Ru 10.79 5.12 -0.28; Ru 2.70 3.04 -0.28; Ru 7.32 0.96 -0.28; Ru 0.97 0.96 -0.28; Ru 3.29 11.37 -0.28; Ru 9.64 11.37 -0.28; Ru 10.48 8.91 0.00; Ru 4.13 8.91 0.00; Ru 8.74 6.83 0.00; Ru 2.39 6.83 0.00; Ru 7.01 4.74 0.00; Ru 11.62 2.66 0.00; Ru 0.66 4.74 0.00; Ru 5.27 2.66 0.00; Ru 9.89 0.58 0.00; Ru 3.54 0.58 0.00; Ru 5.86 10.99 0.00; Ru -0.49 10.99 0.00"}, "layers": [{"copies": 1, "per_nm²": 0.6, "each_further_copy_eV": {"rev-vdW-DF2": 4.28, "r²SCAN+rVV10": 4.77, "optB88-vdW": 4.24, "RPBE": 5.52, "range": "1.28 eV, 27% of their mean size (0.53 eV without RPBE)", "signs": "agree"}, "in_rev-vdW-DF2": {"copies_by_their_bonds": {"Ru to 4 Ru": 1}, "bonds_to_the_slab_Å": {"Ru–Ru": "2.47 to 2.61"}, "mean_bader_charge_e": 0.12, "work_function_eV": 4.67, "largest_move_of_a_slab_atom_Å": 0.1, "structure_Å": "Ru 7.76 11.16 1.56; C 8.05 12.27 3.52; C 9.12 11.33 3.40; C 8.54 10.02 3.38; C 7.12 10.15 3.49; C 6.82 11.55 3.58"}}, {"copies": 2, "per_nm²": 1.3, "each_further_copy_eV": {"rev-vdW-DF2": 4.32, "r²SCAN+rVV10": 4.81, "optB88-vdW": 4.26, "RPBE": 5.67, "range": "1.41 eV, 30% of their mean size (0.55 eV without RPBE)", "signs": "agree"}, "mean_of_all_copies_eV": {"rev-vdW-DF2": 4.3, "r²SCAN+rVV10": 4.79, "optB88-vdW": 4.25, "RPBE": 5.59}, "in_rev-vdW-DF2": {"copies_by_their_bonds": {"Ru to 4 Ru": 2}, "bonds_to_the_slab_Å": {"Ru–Ru": "2.48 to 2.60"}, "to_the_nearest_other_copy_Å": "3.68", "mean_bader_charge_e": 0.08, "work_function_eV": 4.38, "largest_move_of_a_slab_atom_Å": 0.11, "structure_Å": "Ru 0.87 2.83 1.57; C 2.08 3.57 3.36; C 2.11 2.14 3.36; C 0.77 1.67 3.52; C -0.09 2.81 3.62; C 0.73 3.99 3.52; Ru 7.76 11.15 1.57; C 8.17 12.05 3.60; C 9.01 10.90 3.47; C 8.17 9.76 3.35; C 6.81 10.19 3.40; C 6.81 11.61 3.56"}}, {"copies": 3, "per_nm²": 1.9, "each_further_copy_eV": {"rev-vdW-DF2": 4.45, "r²SCAN+rVV10": 4.97, "optB88-vdW": 4.36, "RPBE": 5.76, "range": "1.40 eV, 29% of their mean size (0.61 eV without RPBE)", "signs": "agree"}, "mean_of_all_copies_eV": {"rev-vdW-DF2": 4.35, "r²SCAN+rVV10": 4.85, "optB88-vdW": 4.29, "RPBE": 5.65}, "in_rev-vdW-DF2": {"copies_by_their_bonds": {"Ru to 4 Ru": 3}, "bonds_to_the_slab_Å": {"Ru–Ru": "2.47 to 2.63"}, "to_the_nearest_other_copy_Å": "4.18 to 4.19", "mean_bader_charge_e": 0.04, "work_function_eV": 4.22, "largest_move_of_a_slab_atom_Å": 0.1, "structure_Å": "Ru 7.74 11.19 1.58; C 6.94 10.34 3.52; C 8.25 9.80 3.33; C 9.18 10.89 3.34; C 8.44 12.10 3.53; C 7.06 11.76 3.65; Ru 8.93 4.94 1.57; C 7.94 4.21 3.48; C 9.16 3.48 3.34; C 10.24 4.42 3.38; C 9.68 5.73 3.56; C 8.26 5.60 3.62; Ru 1.40 11.15 1.57; C 2.10 9.93 3.38; C 2.84 11.15 3.36; C 1.92 12.24 3.50; C 0.61 11.69 3.61; C 0.71 10.26 3.54"}}, {"copies": 4, "per_nm²": 2.5, "each_further_copy_eV": {"rev-vdW-DF2": 4.42, "r²SCAN+rVV10": 4.88, "optB88-vdW": 4.31, "RPBE": 6.2, "range": "1.89 eV, 38% of their mean size (0.57 eV without RPBE)", "signs": "agree"}, "mean_of_all_copies_eV": {"rev-vdW-DF2": 4.37, "r²SCAN+rVV10": 4.86, "optB88-vdW": 4.29, "RPBE": 5.79}, "in_rev-vdW-DF2": {"copies_by_their_bonds": {"Ru to 4 Ru": 4}, "bonds_to_the_slab_Å": {"Ru–Ru": "2.46 to 2.63"}, "to_the_nearest_other_copy_Å": "3.56 to 3.58", "mean_bader_charge_e": 0.01, "work_function_eV": 4.18, "largest_move_of_a_slab_atom_Å": 0.11, "structure_Å": "Ru 2.56 4.85 1.59; C 3.14 5.57 3.67; C 1.81 5.04 3.72; C 1.87 3.65 3.40; C 3.24 3.32 3.18; C 4.02 4.50 3.34; Ru 8.91 4.85 1.59; C 8.17 3.66 3.39; C 9.53 3.28 3.17; C 10.34 4.44 3.35; C 9.48 5.54 3.69; C 8.14 5.05 3.71; Ru 6.01 9.13 1.57; C 7.19 9.90 3.36; C 7.23 8.48 3.37; C 5.90 7.99 3.53; C 5.03 9.13 3.62; C 5.83 10.31 3.51; Ru -0.35 9.14 1.57; C 0.87 8.48 3.37; C -0.44 7.95 3.50; C -1.36 9.04 3.60; C -0.60 10.25 3.53; C 0.77 9.91 3.40"}}, {"copies": 5, "per_nm²": 3.2, "each_further_copy_eV": {"rev-vdW-DF2": 5.01, "r²SCAN+rVV10": 5.42, "optB88-vdW": 4.94, "RPBE": 7.26, "range": "2.32 eV, 41% of their mean size (0.48 eV without RPBE)", "signs": "agree"}, "mean_of_all_copies_eV": {"rev-vdW-DF2": 4.49, "r²SCAN+rVV10": 4.97, "optB88-vdW": 4.42, "RPBE": 6.08}, "in_rev-vdW-DF2": {"copies_by_their_bonds": {"Ru to 4 Ru": 5}, "bonds_to_the_slab_Å": {"Ru–Ru": "2.44 to 2.67"}, "to_the_nearest_other_copy_Å": "3.14 to 3.36", "mean_bader_charge_e": -0.02, "work_function_eV": 4.1, "largest_move_of_a_slab_atom_Å": 0.12, "structure_Å": "Ru 11.79 0.70 1.59; C 12.46 1.50 3.63; C 13.43 0.56 3.16; C 12.80 -0.71 3.06; C 11.43 -0.57 3.46; C 11.24 0.79 3.83; Ru 2.54 4.91 1.59; C 2.53 3.66 3.51; C 3.88 3.98 3.16; C 4.03 5.40 3.24; C 2.77 5.95 3.61; C 1.84 4.88 3.78; Ru 10.57 7.08 1.59; C 12.09 7.03 3.29; C 11.02 6.14 3.63; C 9.83 6.93 3.76; C 10.16 8.29 3.48; C 11.55 8.35 3.19; Ru 1.58 11.10 1.60; C 3.18 11.73 3.10; C 3.13 10.31 3.10; C 1.83 9.91 3.56; C 1.08 11.10 3.84; C 1.92 12.22 3.55; Ru 7.20 2.84 1.58; C 8.10 1.75 3.36; C 8.98 2.81 2.99; C 8.29 4.04 3.17; C 6.99 3.75 3.67; C 6.87 2.33 3.79"}}, {"copies": 6, "per_nm²": 3.8, "each_further_copy_eV": {"rev-vdW-DF2": 4.96, "r²SCAN+rVV10": 5.41, "optB88-vdW": 4.87, "RPBE": 7.26, "range": "2.39 eV, 42% of their mean size (0.54 eV without RPBE)", "signs": "agree"}, "mean_of_all_copies_eV": {"rev-vdW-DF2": 4.57, "r²SCAN+rVV10": 5.04, "optB88-vdW": 4.5, "RPBE": 6.28}, "in_rev-vdW-DF2": {"copies_by_their_bonds": {"Ru to 4 Ru": 6}, "bonds_to_the_slab_Å": {"Ru–Ru": "2.45 to 2.65"}, "to_the_nearest_other_copy_Å": "3.13", "mean_bader_charge_e": -0.04, "work_function_eV": 4.0, "largest_move_of_a_slab_atom_Å": 0.11, "structure_Å": "Ru 0.84 2.84 1.60; C 0.36 3.09 3.85; C 1.77 3.03 3.70; C 2.09 1.76 3.14; C 0.87 1.03 2.96; C -0.20 1.87 3.38; Ru 7.78 11.17 1.60; C 7.29 11.43 3.85; C 8.71 11.35 3.70; C 9.02 10.08 3.14; C 7.80 9.36 2.97; C 6.73 10.21 3.38; Ru -2.04 7.01 1.60; C -2.57 7.24 3.84; C -1.15 7.21 3.72; C -0.79 5.95 3.16; C -1.99 5.19 2.96; C -3.09 6.01 3.36; Ru 4.31 7.00 1.60; C 3.79 7.25 3.85; C 5.21 7.20 3.71; C 5.56 5.94 3.15; C 4.35 5.19 2.96; C 3.26 6.01 3.37; Ru 7.19 2.84 1.60; C 6.70 3.09 3.85; C 8.11 3.03 3.70; C 8.44 1.76 3.14; C 7.23 1.02 2.96; C 6.15 1.86 3.38; Ru 1.43 11.17 1.60; C 0.95 11.43 3.85; C 2.36 11.35 3.70; C 2.67 10.07 3.14; C 1.44 9.36 2.97; C 0.38 10.21 3.39"}}, {"copies": 7, "per_nm²": 4.4, "each_further_copy_eV": {"rev-vdW-DF2": 7.64, "r²SCAN+rVV10": 8.32, "optB88-vdW": 7.62, "RPBE": 9.99, "range": "2.37 eV, 28% of their mean size (0.70 eV without RPBE)", "signs": "agree"}, "mean_of_all_copies_eV": {"rev-vdW-DF2": 5.01, "r²SCAN+rVV10": 5.51, "optB88-vdW": 4.94, "RPBE": 6.81}, "in_rev-vdW-DF2": {"copies_by_their_bonds": {"Ru to 4 Ru": 7}, "bonds_to_the_slab_Å": {"Ru–Ru": "2.45 to 2.71"}, "to_the_nearest_other_copy_Å": "2.59 to 3.06", "contacts_of_bonding_length_between_copies": {"Ru–Ru": 3}, "mean_bader_charge_e": -0.04, "work_function_eV": 4.11, "largest_move_of_a_slab_atom_Å": 0.14, "structure_Å": "Ru 10.55 6.94 1.63; C 11.94 6.50 3.39; C 11.00 7.45 3.88; C 9.71 6.84 3.83; C 9.84 5.54 3.29; C 11.23 5.32 3.02; Ru 5.56 0.70 1.71; C 5.69 2.02 3.66; C 6.76 2.30 2.78; C 7.54 1.11 2.64; C 6.91 0.08 3.40; C 5.78 0.66 4.04; Ru 1.52 11.10 1.72; C 0.96 11.44 3.93; C 1.99 10.44 3.89; C 1.48 9.32 3.17; C 0.16 9.65 2.75; C -0.17 10.95 3.24; Ru 4.26 6.83 1.59; C 4.66 5.84 3.69; C 3.79 6.96 3.85; C 4.50 8.13 3.42; C 5.78 7.71 2.95; C 5.89 6.30 3.15; Ru 11.79 0.82 1.71; C 10.11 1.94 5.77; C 9.13 2.47 4.86; C 9.69 2.51 3.60; C 11.03 1.98 3.65; C 11.26 1.65 5.06; Ru 1.02 2.77 1.69; C 1.90 4.27 3.16; C 2.92 3.42 2.66; C 2.63 2.08 3.07; C 1.45 2.12 3.85; C 1.00 3.48 3.91; Ru 7.89 11.09 1.68; C 7.19 10.29 3.70; C 7.74 11.58 3.90; C 9.14 11.51 3.54; C 9.41 10.19 3.08; C 8.21 9.44 3.17"}}, {"copies": 8, "per_nm²": 5.0, "each_further_copy_eV": {"rev-vdW-DF2": 8.22, "r²SCAN+rVV10": 8.98, "optB88-vdW": 8.0, "RPBE": 10.17, "range": "2.17 eV, 25% of their mean size (0.98 eV without RPBE)", "signs": "agree"}, "mean_of_all_copies_eV": {"rev-vdW-DF2": 5.41, "r²SCAN+rVV10": 5.95, "optB88-vdW": 5.33, "RPBE": 7.23}, "in_rev-vdW-DF2": {"copies_by_their_bonds": {"Ru to 4 Ru": 6, "C to 1 Ru; Ru to 4 Ru": 1, "Ru to 3 Ru": 1}, "bonds_to_the_slab_Å": {"C–Ru": "2.44", "Ru–Ru": "2.40 to 2.77"}, "to_the_nearest_other_copy_Å": "2.60 to 3.04", "contacts_of_bonding_length_between_copies": {"Ru–Ru": 5}, "mean_bader_charge_e": -0.05, "work_function_eV": 4.18, "largest_move_of_a_slab_atom_Å": 0.16, "structure_Å": "Ru 10.63 6.92 1.60; C 12.02 6.39 3.33; C 11.15 7.42 3.79; C 9.82 6.92 3.76; C 9.86 5.58 3.29; C 11.22 5.25 3.02; Ru 5.72 0.59 1.82; C 5.76 2.21 3.56; C 6.95 2.24 2.79; C 7.60 0.97 2.92; C 6.77 0.16 3.76; C 5.65 0.94 4.16; Ru 1.58 11.15 1.82; C 0.72 11.64 3.97; C 1.25 10.33 3.94; C 0.52 9.57 2.97; C -0.47 10.45 2.40; C -0.32 11.73 3.01; Ru 4.65 6.61 1.54; C 4.73 5.38 4.46; C 5.46 6.01 5.44; C 6.68 6.52 4.87; C 6.71 6.19 3.53; C 5.47 5.49 3.20; Ru 4.06 10.42 2.06; C 4.09 8.73 3.54; C 2.96 7.79 3.47; C 2.47 7.59 4.74; C 3.26 8.33 5.66; C 4.26 8.99 4.96; Ru 11.81 0.80 1.70; C 10.35 1.72 5.83; C 9.39 2.38 4.99; C 9.90 2.42 3.71; C 11.20 1.76 3.68; C 11.44 1.36 5.07; Ru 1.06 2.81 1.70; C 1.92 4.42 3.05; C 2.96 3.56 2.58; C 2.72 2.25 3.10; C 1.56 2.31 3.90; C 1.06 3.65 3.88; Ru 7.92 11.07 1.69; C 6.86 10.33 3.56; C 7.66 11.45 3.92; C 9.02 11.10 3.66; C 9.04 9.78 3.11; C 7.70 9.31 3.03"}}], "denser_layers": "With 9 copies PET-MAD's relaxations left no such layer: a copy broke up (16 starts); a copy rose out of contact with the slab (8 starts); two copies came within bonding distance (8 starts). DFT didn't try that count. Beyond 7 in the cell further copies bind over 3.5 eV more weakly than a lone one in rev-vdW-DF2, so those rows are forced packings. A real layer may saturate well before that.", "whether_the_methods_agree_on_further_copies": {"margin_eV": 0.05, "on_each_member's_sign": {"agree": 8, "disagree": 0}, "on_each_pair's_order": {"agree": 25, "disagree": 1, "too_close_to_tell": 2}}, "run_times": ["a search for a fragment's layers with the learned potential PET-MAD (228 atoms): 7,316 s on 16 vCPUs (AMD EPYC).", "anneals by molecular dynamics, and relaxations with a learned potential, and not DFT, 8 runs (107 to 184 atoms): 61 to 156 s each on one shared H100.", "relaxations with a learned potential, and not DFT, 8 runs (107 to 184 atoms): 2 s each on one shared H100.", "rev-vdW-DF2 relaxation of a slab in our DFT code, 32 runs (96 to 184 atoms): 107 to 2,627 s each on 16 vCPUs (AMD EPYC, Intel Xeon).", "rev-vdW-DF2 single point on a slab in our DFT code, with a search for lower electronic states, 10 runs (96 to 184 atoms): 41 to 1,410 s each on 16 vCPUs (AMD EPYC, Intel Xeon).", "r²SCAN+rVV10 single point on a slab in our DFT code, with a search for lower electronic states, 9 runs (96 to 184 atoms): 284 to 1,464 s each on 16 vCPUs (AMD EPYC, Intel Xeon).", "optB88-vdW single point on a slab in our DFT code, with a search for lower electronic states, 9 runs (96 to 184 atoms): 58 to 152 s each on 16 vCPUs (AMD EPYC, Intel Xeon).", "RPBE single point on a slab in our DFT code, with a search for lower electronic states, 9 runs (96 to 184 atoms): 48 to 104 s each on 16 vCPUs (AMD EPYC, Intel Xeon)."]}